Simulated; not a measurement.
{"formula": "Ba2Sr3Ca2", "space_group": "C2/m", "property": "plasma frequency and Fermi velocity", "method": {"name": "r²SCAN", "program": "The DFT code and BoltzTraP2 26.3.1", "known_error": "In our tests on 28 metals, its plasma frequencies missed the measured ones by 13% in the median and were mostly too high, most of all in the magnets Fe and FeSn, at 1.7 and 2.6 times the measured."}, "notes": ["BoltzTraP2 interpolated the bands from 3326 irreducible k-points. The sums over the Fermi surface are at 300 K, without spin–orbit coupling. The plasma frequency is Drude's, unscreened. All electrons are taken to have one mean free path λ, which isn't calculated. Correlations that make electrons heavier are left out."], "caution": "The crystal's structure or ground state is in some doubt; see the notes after the results.", "structure": {"cell": {"a": 15.291, "b": 4.703, "c": 10.858, "beta": 98.84}, "sites": [["Ba", "4i", 0.1317, 0, 0.4377], ["Sr", "2a", 0, 0, 0], ["Sr", "4i", 0.2832, 0, 0.8557], ["Ca", "4i", 0.4261, 0, 0.2646]], "relaxed_in": "r²SCAN", "starting_structure": "a calculated one from the Alexandria database"}, "values": {"plasma_frequency_eV": 1.5, "rms_fermi_velocity_1e5_m_per_s": 3.09, "resistivity_times_mean_free_path_1e-16_ohm_m2": 74.7, "lowest_plasma_frequency_eV": 1.3, "highest_plasma_frequency_eV": 1.64, "resistivity_times_mean_free_path_along_best_axis_1e-16_ohm_m2": 62.5, "resistivity_times_mean_free_path_along_worst_axis_1e-16_ohm_m2": 108}, "ground_state": {"method": "r²SCAN", "program": "dft", "energy_above_hull_meV_per_atom": 14, "magnetic_order": "none", "kind_of_order_is_decided_in_this_method": false}, "notes_on_the_results": {"notes": ["The plasma frequency is 1.64 eV along b, 1.53 at 8° from [101] and 1.30 at 22° from c, with a root mean square of 1.50. On their own k-mesh, these sums have 0.49 states per eV and atom at the Fermi level.", "The resistivity times λ is 62.5 × 10⁻¹⁶ Ω m² along b, 67.2 at 19° from the normal to the bc plane and 108 at 19° from c, with a harmonic mean of 74.7.", "The remaining notes are on the crystal's structure and ground state.", "The crystal's relaxation moved far from the starting structure.", "No moments are counted, by the atomic spheres and the net moment, but the run that gives the ground state's energy is spin-polarised, which the real crystal may not be. Its spin density's absolute value adds up to 0.52 μB per atom. Other results here may be for a state without spin. A rougher run with a net moment of 1 μB held in the primitive cell lay 8.7 meV per atom lower, so a state with moments probably lies lower."]}, "run_times": {"this_property": ["r²SCAN single point with band energies, 25 runs (7 atoms): from 10 s (120 k-points, bands at 58 k-points) to 2.2 min (240 k-points, bands at 1,109 k-points, spin-polarised) on 16 vCPUs (AMD EPYC), summing to 22 min.", "BoltzTraP2, band interpolation and Boltzmann transport, 4 runs (7 atoms): from 3 s (15 bands, 58 irreducible k-points) to 9 s (16 bands, 1,234 irreducible k-points) on 4 vCPUs (Intel Xeon), summing to 20 s.", "BoltzTraP2, band interpolation and Boltzmann transport (7 atoms, 16 bands, 3,326 irreducible k-points): 32 s on 32 vCPUs (AMD EPYC).", "Together these used 6.1 vCPU-hours."]}}